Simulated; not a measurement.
{"formula": "MgAg3", "space_group": "Pm-3m", "property": "Bader charges", "method": {"name": "r²SCAN, with Bader's analysis of the density", "program": "our DFT code", "known_error": "In our tests on over 100 crystals, our DFT code's and VASP's mean charges of an element differed by 0.01 e in the median, and by about 0.3 e at most, in perchlorates, where our DFT code's match a calculation with all the electrons."}, "notes": ["A Bader charge is not an oxidation state: in a salt it's usually smaller, and in an alloy it also counts how the atoms share the space.", "Our own script averages the atoms' charges, and gives any maximum of the density on a bond between two like atoms of a non-metal or metalloid to those atoms.", "Electrons between the atoms, as in an electride, count as an atom's unless the density has a maximum there."], "structure": {"cell": {"a": 4.118}, "sites": [["Mg", "1a", 0, 0, 0], ["Ag", "3c", 0, 0.5, 0.5]], "relaxed_in": "r²SCAN", "starting_structure": "a calculated one from the Materials Project"}, "values": {"mean_charges_e": {"Mg": 1.57, "Ag": -0.52}, "mean_basin_volumes_Å3": {"Mg": 6.2, "Ag": 21.2}}, "ground_state": {"method": "r²SCAN", "program": "our DFT code", "energy_above_hull_meV_per_atom": 5, "magnetic_order": "none"}, "notes_on_the_results": {"notes": ["The remaining notes are on the crystal's structure and ground state.", "The crystal lies 5 meV per atom above another structure of this formula, one built by analogy with a form of MgAu₃, in space group Cmcm."]}, "run_times": {"this_property": ["Our DFT code, r²SCAN single point with Bader charges (4 atoms, 3,456 k-points): 7 s on 4 vCPUs (AMD EPYC)."]}}